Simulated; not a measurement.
{"formula": "KNa3Pa2Se6", "space_group": "C2/m", "property": "orbital make-up of the electronic states", "method": {"name": "r²SCAN+rVV10, with Löwdin's projections of the states", "program": "our DFT code", "known_error": "In our tests on 61 crystals, our DFT code and VASP agreed within 0.05 eV on a centre and 1 point on a share nine times in ten, but another choice of orbitals often changes a share by 10 to 60% of itself, and typically moves a centre by 0.1 eV, or by 0.3 for an early metal's d and 0.7 for a metal's p."}, "notes": ["Our DFT code projects the states on free atoms' orbitals, made orthogonal by Löwdin's method, and our own script averages over energy, so counts and shares are approximate.", "A shell's centre is the mean energy of the middle 80% of its filled states, over all its element's atoms, and its marks are the means around their 10% and 90% points. Its count includes its share of the bonds, so a formally empty shell has one too.", "Energies are from the valence-band top, and states are counted down to −12 eV, or −17 for K 3p, Pa 6d and Se 4p. A shell may have gaps between its marks, so its centre is a mean and needn't be a level. Weight in a distant band can pull a mark far out, and the centre too.", "In reality the 5f states of Pa are much changed by spin–orbit coupling and by correlation, which are left out, so their figures are only a rough guide.", "The shares of the highest filled and the lowest empty state are means over any states that are degenerate with them. Those within 0.3 eV can differ, since a flatter band nearby can outweigh that state.", "The rest of the states lies in shells that aren't named, such as most elements' outer s, or in no orbital, as between the atoms. Most metals' empty p shells aren't projected on, so their neighbours' counts and shares take in part of that weight.", "The d shell of Pa is wide enough to take in part of the neighbours' states, so its weight in the filled states can be too high.", "These states are calculated without spin–orbit coupling, which would split Se 4p.", "The remaining notes are on the crystal's structure and ground state.", "Few compounds of Pa have been made, so a missing competing phase is likelier than usual.", "A partly filled 5f shell has several states in r²SCAN, and a calculation can end in one that is up to 0.1 eV per atom above the lowest, with another gap and another ranking of the magnetic orders.", "r²SCAN puts the filled 5f levels of protactinium too high and the empty ones too low, so the real gap may be much wider than r²SCAN's.", "With spin–orbit coupling a gap in r²SCAN+rVV10 is usually too narrow, so it needn't be nearer the real one than the gap without.", "r²SCAN+rVV10 can choose the wrong magnetic order, or give one to a crystal that really has none."], "caution": "The crystal's structure or ground state is in some doubt; see the notes after the results.", "values": {"filled_shells": {"K 3p": {"electrons_per_atom": 6.0, "centre_eV": -13.81, "lower_mark_eV": -13.9, "upper_mark_eV": -13.2}, "Pa 6d": {"electrons_per_atom": 2.4, "centre_eV": null, "lower_mark_eV": null, "upper_mark_eV": -2.3}, "Pa 5f": {"electrons_per_atom": 1.8, "centre_eV": -0.98, "lower_mark_eV": -2.9, "upper_mark_eV": 0.0}, "Se 4p": {"electrons_per_atom": 4.7, "centre_eV": -2.83, "lower_mark_eV": -4.2, "upper_mark_eV": -1.8}}, "shares_within_0.3_eV_of_the_valence_band_top_percent": {"Pa 5f": 98, "Se 4p": 1, "Pa 6d": 1}, "shares_within_0.3_eV_of_the_conduction_band_bottom_percent": {"Pa 5f": 78, "Pa 6d": 14, "Se 4p": 4, "the rest": 4}, "shares_of_the_highest_filled_state_percent": {"Pa 5f": 98, "Se 4p": 1, "Pa 6d": 1}, "shares_of_the_lowest_empty_state_percent": {"Pa 5f": 79, "Pa 6d": 15, "Se 4p": 3, "the rest": 4}}, "structure": {"cell": {"a": 18.273, "b": 4.257, "c": 8.649, "beta": 101.44}, "sites": [["K", "2a", 0, 0, 0], ["Na", "2c", 0, 0, 0.5], ["Na", "4i", 0.3439, 0, 0.1676], ["Pa", "4i", 0.3374, 0, 0.6709], ["Se", "4i", 0.1724, 0, 0.5685], ["Se", "4i", 0.1779, 0, 0.1135], ["Se", "4i", 0.4889, 0, 0.7258]], "relaxed_in": "r²SCAN+rVV10", "starting_structure": "a calculated one from the Alexandria database"}, "ground_state": {"method": "r²SCAN+rVV10", "program": "our DFT code", "energy_above_hull_meV_per_atom": 60, "magnetic_order": "antiferromagnetic"}, "notes_on_the_results": {"notes": ["Part of Pa 6d lies far down, among the s bands, which pull its lower mark down to −13.0 eV, and can pull its centre too, which comes out at −4.57 eV, so neither is given as a value.", "The highest energy at which K 3p holds most of the states is −13.62 eV, with no empty range between that and the next filled states.", "The remaining notes are on the crystal's structure and ground state.", "The ground state's moments on protactinium are the spins alone, without the orbital moments that spin–orbit coupling brings. The real moments on protactinium, and their order, may be quite different, or they may vanish.", "The ground state's band edges weren't searched for again with spin–orbit coupling, so its gap with that may be too wide."]}, "run_times": {"this_property": ["Our DFT code, r²SCAN+rVV10 single point with density of states (24 atoms, 4×4×4 k-mesh, 7×7×7 k-mesh for the density of states, spin-polarised): 5.3 min on 16 vCPUs (Intel Xeon)."]}}